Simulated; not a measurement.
{"formula": "NiV2F12", "space_group": "P-1", "property": "infrared spectrum", "method": {"name": "r²SCAN+U+rVV10 (U = 2.4 eV on Ni and 1 eV on V), from the harmonic vibrations at Γ and the Born charges, with those charges from Berry phases, and with the electronic permittivity in HSE06", "program": "dft", "known_error": "In our tests of r²SCAN on 200 measured infrared and Raman lines of 41 crystals, half of the frequencies were within 1.6% and nine in ten within 7%, soft ones worst, but no intensity was compared with a measurement; none of those tests was on a magnet."}, "notes": ["In our tests HSE06's electronic permittivity was 5% below the measured one in MnO, and 7 to 25% below PBEsol+U's in four oxides.", "By symmetry, the optical modes are 21Ag, seen in Raman spectra alone; and 21Au, seen in infrared spectra alone.", "Only a few kinds of bond are examined in naming a mode's motion, so it may also stretch others.", "The lines are at their harmonic, transverse frequencies. Stability away from Γ wasn't calculated. Intensities are areas, averaged over directions and for a mole of the formula as it's written. A relative one has the largest as 100, and is null where symmetry forbids the line. Only the main shares of the kinetic energy are given.", "The remaining notes are on the crystal's structure and ground state.", "In our tests on five chlorides and bromides, the gap in r²SCAN with a U was up to 1.5 eV too narrow. We have tested no fluoride, whose gap may be several eV too narrow.", "r²SCAN+U+rVV10 can choose the wrong magnetic order, or give one to a crystal that really has none."], "caution": "Some of these results are doubtful; see the notes after them.", "values": {"infrared_active_lines": 21, "strongest_line_cm-1": 589, "its_intensity_km_per_mol": 1150, "total_intensity_km_per_mol": 6217, "highest_polar_longitudinal_frequency_cm-1": 824, "lines": [{"frequency_cm-1": 88, "symmetry": "Ag", "relative_intensity": null, "raman_active": true, "kinetic_energy": "F 77%, V 23%", "motion": "shifts VF₆ groups"}, {"frequency_cm-1": 97, "symmetry": "Ag", "relative_intensity": null, "raman_active": true, "kinetic_energy": "F 79%, V 21%", "motion": "shifts VF₆ groups"}, {"frequency_cm-1": 99, "symmetry": "Au", "relative_intensity": 0, "raman_active": false, "kinetic_energy": "F 87%", "motion": "turns VF₆ groups"}, {"frequency_cm-1": 107, "symmetry": "Ag", "relative_intensity": null, "raman_active": true, "kinetic_energy": "F 80%, V 20%", "motion": "shifts VF₆ groups"}, {"frequency_cm-1": 108, "symmetry": "Au", "relative_intensity": 0, "raman_active": false, "kinetic_energy": "F 96%", "motion": "turns VF₆ groups"}, {"frequency_cm-1": 113, "symmetry": "Au", "relative_intensity": 0, "raman_active": false, "kinetic_energy": "F 94%", "motion": "turns VF₆ groups"}, {"frequency_cm-1": 128, "symmetry": "Ag", "relative_intensity": null, "raman_active": true, "kinetic_energy": "F 90%"}, {"frequency_cm-1": 138, "symmetry": "Ag", "relative_intensity": null, "raman_active": true, "kinetic_energy": "F 95%", "motion": "turns VF₆ groups"}, {"frequency_cm-1": 169, "symmetry": "Ag", "relative_intensity": null, "raman_active": true, "kinetic_energy": "F 90%"}, {"frequency_cm-1": 179, "symmetry": "Au", "relative_intensity": 0, "raman_active": false, "kinetic_energy": "F 92%", "motion": "bends VF₆ groups"}, {"frequency_cm-1": 184, "symmetry": "Au", "relative_intensity": 2, "raman_active": false, "kinetic_energy": "F 87%", "motion": "bends VF₆ groups"}, {"frequency_cm-1": 194, "symmetry": "Ag", "relative_intensity": null, "raman_active": true, "kinetic_energy": "F 96%", "motion": "bends VF₆ groups"}, {"frequency_cm-1": 198, "symmetry": "Au", "relative_intensity": 7, "raman_active": false, "kinetic_energy": "F 71%, Ni 29%", "motion": "bends VF₆ groups"}, {"frequency_cm-1": 207, "symmetry": "Ag", "relative_intensity": null, "raman_active": true, "kinetic_energy": "F 98%", "motion": "bends VF₆ groups"}, {"frequency_cm-1": 229, "symmetry": "Au", "relative_intensity": 13, "raman_active": false, "kinetic_energy": "F 49%, Ni 44%"}, {"frequency_cm-1": 236, "symmetry": "Ag", "relative_intensity": null, "raman_active": true, "kinetic_energy": "F 97%", "motion": "bends VF₆ groups"}, {"frequency_cm-1": 244, "symmetry": "Au", "relative_intensity": 15, "raman_active": false, "kinetic_energy": "F 53%, Ni 35%"}, {"frequency_cm-1": 270, "symmetry": "Au", "relative_intensity": 13, "raman_active": false, "kinetic_energy": "F 65%, Ni 25%", "motion": "bends VF₆ groups"}, {"frequency_cm-1": 298, "symmetry": "Au", "relative_intensity": 19, "raman_active": false, "kinetic_energy": "F 70%, V 27%", "motion": "bends VF₆ groups"}, {"frequency_cm-1": 299, "symmetry": "Ag", "relative_intensity": null, "raman_active": true, "kinetic_energy": "F 67%, V 33%", "motion": "bends VF₆ groups"}, {"frequency_cm-1": 305, "symmetry": "Au", "relative_intensity": 11, "raman_active": false, "kinetic_energy": "F 63%, V 29%", "motion": "bends VF₆ groups"}, {"frequency_cm-1": 312, "symmetry": "Ag", "relative_intensity": null, "raman_active": true, "kinetic_energy": "F 75%, V 25%", "motion": "bends VF₆ groups"}, {"frequency_cm-1": 323, "symmetry": "Au", "relative_intensity": 1, "raman_active": false, "kinetic_energy": "F 90%", "motion": "bends VF₆ groups"}, {"frequency_cm-1": 327, "symmetry": "Ag", "relative_intensity": null, "raman_active": true, "kinetic_energy": "F 81%, V 19%", "motion": "bends VF₆ groups"}, {"frequency_cm-1": 339, "symmetry": "Ag", "relative_intensity": null, "raman_active": true, "kinetic_energy": "F 100%", "motion": "bends VF₆ groups"}, {"frequency_cm-1": 352, "symmetry": "Au", "relative_intensity": 6, "raman_active": false, "kinetic_energy": "F 58%, Ni 27%, V 15%", "motion": "bends VF₆ groups"}, {"frequency_cm-1": 354, "symmetry": "Ag", "relative_intensity": null, "raman_active": true, "kinetic_energy": "F 98%", "motion": "bends VF₆ groups"}, {"frequency_cm-1": 368, "symmetry": "Au", "relative_intensity": 13, "raman_active": false, "kinetic_energy": "F 69%, Ni 18%", "motion": "bends VF₆ groups"}, {"frequency_cm-1": 369, "symmetry": "Ag", "relative_intensity": null, "raman_active": true, "kinetic_energy": "F 87%", "motion": "bends VF₆ groups"}, {"frequency_cm-1": 377, "symmetry": "Au", "relative_intensity": 7, "raman_active": false, "kinetic_energy": "F 80%", "motion": "bends VF₆ groups"}, {"frequency_cm-1": 464, "symmetry": "Ag", "relative_intensity": null, "raman_active": true, "kinetic_energy": "F 97%", "motion": "stretches V–F antisymmetrically"}, {"frequency_cm-1": 472, "symmetry": "Ag", "relative_intensity": null, "raman_active": true, "kinetic_energy": "F 96%", "motion": "stretches V–F antisymmetrically"}, {"frequency_cm-1": 485, "symmetry": "Au", "relative_intensity": 55, "raman_active": false, "kinetic_energy": "F 96%", "motion": "stretches V–F antisymmetrically"}, {"frequency_cm-1": 493, "symmetry": "Au", "relative_intensity": 55, "raman_active": false, "kinetic_energy": "F 96%", "motion": "stretches V–F antisymmetrically"}, {"frequency_cm-1": 589, "symmetry": "Au", "relative_intensity": 100, "raman_active": false, "kinetic_energy": "F 80%, V 19%", "motion": "stretches V–F"}, {"frequency_cm-1": 651, "symmetry": "Ag", "relative_intensity": null, "raman_active": true, "kinetic_energy": "F 90%", "motion": "stretches V–F"}, {"frequency_cm-1": 726, "symmetry": "Ag", "relative_intensity": null, "raman_active": true, "kinetic_energy": "F 70%, V 30%", "motion": "stretches V–F antisymmetrically"}, {"frequency_cm-1": 729, "symmetry": "Au", "relative_intensity": 84, "raman_active": false, "kinetic_energy": "F 72%, V 28%", "motion": "stretches V–F antisymmetrically"}, {"frequency_cm-1": 732, "symmetry": "Au", "relative_intensity": 87, "raman_active": false, "kinetic_energy": "F 72%, V 28%", "motion": "stretches V–F antisymmetrically"}, {"frequency_cm-1": 735, "symmetry": "Ag", "relative_intensity": null, "raman_active": true, "kinetic_energy": "F 73%, V 27%", "motion": "stretches V–F antisymmetrically"}, {"frequency_cm-1": 742, "symmetry": "Au", "relative_intensity": 53, "raman_active": false, "kinetic_energy": "F 82%, V 17%", "motion": "stretches V–F"}, {"frequency_cm-1": 796, "symmetry": "Ag", "relative_intensity": null, "raman_active": true, "kinetic_energy": "F 67%, V 33%", "motion": "stretches V–F antisymmetrically"}]}, "structure": {"cell": {"a": 4.797, "b": 5.169, "c": 8.438, "alpha": 74.38, "beta": 89.78, "gamma": 62.85}, "sites": [["Ni", "1a", 0, 0, 0], ["V", "2i", 0.2608, 0.5115, 0.7359], ["F", "2i", 0.0232, 0.2707, 0.4344], ["F", "2i", 0.0032, 0.7342, 0.8672], ["F", "2i", 0.0698, 0.2659, 0.802], ["F", "2i", 0.438, 0.7404, 0.7078], ["F", "2i", 0.4629, 0.7383, 0.066], ["F", "2i", 0.4816, 0.7331, 0.3627]], "relaxed_in": "r²SCAN+U+rVV10 (U = 2.4 eV on Ni and 1 eV on V)", "starting_structure": "a guess, made by putting other elements into another crystal's structure, and relaxing or resizing it with learned potentials"}, "ground_state": {"method": "r²SCAN+U+rVV10", "program": "dft", "energy_above_hull_meV_per_atom": 0, "magnetic_order": "ferromagnetic", "kind_of_order_is_decided_in_this_method": false}, "notes_on_the_results": {"notes": ["The second strongest line, at 732 cm⁻¹, is 87% as strong as the strongest, so a small error could make them change places.", "The Born charges, as means over directions and each element's atoms, are 2.38 for Ni, 4.98 for V and −1.03 for F. A line's dipole needn't follow from the mean Born charges, since their principal values run from −2.44 to −0.40 for F.", "The remaining notes are on the crystal's structure and ground state.", "The magnetic order is undecided, since the lowest states are too close to rank with confidence."]}, "run_times": {"this_property": ["r²SCAN+U+rVV10 finite-difference Γ-point phonons with their ground state (15 atoms, 90 k-points, spin-polarised): 6.2 min on 16 vCPUs (AMD EPYC).", "r²SCAN+U+rVV10 single point with Berry-phase polarisation, 46 runs (15 atoms, 144 k-points, spin-polarised): 14 to 28 s each on 16 vCPUs (AMD EPYC), summing to 18 min.", "HSE06 single point (15 atoms, 24 k-points, spin-polarised): 21 s on 16 vCPUs (AMD EPYC).", "HSE06 DFPT permittivity and Born charges with their ground state (15 atoms, 24 k-points, further k-points of its own for the field's response, spin-polarised): 5.1 min on 16 vCPUs (AMD EPYC).", "Together these used 7.8 vCPU-hours."]}}